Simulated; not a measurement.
{"material": "amorphous Si₀.₉Al₀.₁O₀.₄₃N₁.₀₁ on 4H-SiC", "family": "amorphous insulators on GaN and silicon carbide", "design": {"channel": "4H-SiC", "host": "Si", "guest": "Al", "share": 0.1, "nitrogen": 0.7}, "what": "one cell of amorphous Si₀.₉Al₀.₁O₀.₄₃N₁.₀₁", "formula": "Al5N53O22Si47", "method": "Quenched from the melt with the learned potential PET-MAD, which also gave the vibrations, and relaxed with its cell in r²SCAN (our DFT code). The gap with vibrations is from one snapshot, so its difference from the gap at rest is noisy. A gap is at Γ. It passes over one filled level for every 20 anions, and up to as many empty ones that are spread over fewer than ten atoms. The optical permittivity is from r²SCAN in VASP.", "check_against_measurements": {"summary": "Barriers for holes were compared with 18 photoemission values from three groups, mostly of simple oxides on GaN. A change of insulator within one group's values was 0.63 eV off, against 1.03 eV for predicting no change, but among the metal oxides alone it was hardly better than predicting no change. Barriers for electrons failed the same check (1.6 eV off, no better than no change), and oxynitrides, the interface's own dipole and the other properties are unchecked.", "properties": {"barrier for holes": {"bar": "missed, with an error in a change of 0.63 eV, where 0.5 was allowed and predicting no change gives 1.03", "least_change_taken_as_resolved": "0.65 eV"}}, "failed": {"barrier for electrons": "an error in a change of 1.63 eV, against a bar of 0.50 and 1.60 for predicting no change"}}, "known_limit": "Against 12 measured cases on GaN and SiC, ten of this method's conduction edges were within about 0.8 eV, as often high as low. MgO's was about 3 eV too low, and that of an oxide of Al and Ti 1.5 eV too high. So a change in the barrier for electrons between insulators was no better than predicting none.", "caveats": ["By our own rule, a cell is partly crystallised if its cations' strongest Bragg peak is over half a perfect crystal's. Glassy ones have 0.15 to 0.4 of it, and some lie between.", "The hybrid's gaps of these glasses can miss those of real films by about 2 eV either way. Silica's is 9.9 eV against a measured 8.9 (Afanas'ev and Stesmans, 2000), and MgO's barriers on GaN are 2.3 eV for holes and 0.1 for electrons, against a measured 1.2 and 2.8 (Supardan and colleagues, 2019)."], "quench_ps": 13.8, "partly_crystallised": false, "density_g_cm3": 2.523, "optical_permittivity_zz": 3.124, "gap_ev": {"r2scan": 3.543, "hse06": 4.465, "dielectric_dependent_pbe0": 5.845, "dielectric_dependent_pbe0_with_vibrations": 6.643}, "cations": {"Al": {"anions_around": 4.0, "median_bond_angstrom": 1.895}, "Si": {"anions_around": 3.936, "median_bond_angstrom": 1.716}}, "largest_force_left_ev_angstrom": 0.033, "structure_from_learned_potential": {"lattice_angstrom": [[11.903, 0.0, 0.0], [0.0, 11.903, 0.0], [0.0, 0.0, 11.903]], "sites_fractional": [["N", 0.8163, 0.837, 0.9074], ["Si", 0.9923, 0.4865, 0.9837], ["N", 0.2801, 0.4681, 0.5017], ["Si", 0.7989, 0.5297, 0.8487], ["N", 0.8628, 0.4619, 0.9515], ["O", 0.8121, 0.9962, 0.7575], ["N", 0.9372, 0.7739, 0.0965], ["O", 0.1241, 0.0051, 0.1975], ["Si", 0.9125, 0.8454, 0.6004], ["Si", 0.7075, 0.7095, 0.5606], ["N", 0.741, 0.3801, 0.5676], ["N", 0.5007, 0.4589, 0.6502], ["N", 0.3479, 0.215, 0.4835], ["N", 0.4623, 0.6001, 0.0713], ["Si", 0.8778, 0.8858, 0.0248], ["O", 0.9393, 0.8977, 0.2791], ["Si", 0.0535, 0.2113, 0.3633], ["N", 0.3206, 0.1109, 0.1441], ["Si", 0.2728, 0.7869, 0.0448], ["Si", 0.4867, 0.2231, 0.4844], ["Si", 0.3255, 0.3593, 0.9471], ["Si", 0.0586, 0.9609, 0.3104], ["Si", 0.4051, 0.5934, 0.9413], ["Si", 0.0021, 0.4074, 0.7288], ["Si", 0.2665, 0.3208, 0.4807], ["Si", 0.9059, 0.7712, 0.2379], ["N", 0.9806, 0.9566, 0.9445], ["Si", 0.33, 0.5678, 0.3889], ["Si", 0.0455, 0.6823, 0.0488], ["Si", 0.1082, 0.2687, 0.9319], ["O", 0.6475, 0.1078, 0.2021], ["N", 0.1377, 0.929, 0.5659], ["N", 0.242, 0.9221, 0.9818], ["N", 0.9855, 0.8652, 0.7224], ["Si", 0.1131, 0.0097, 0.938], ["N", 0.3137, 0.4894, 0.9078], ["O", 0.868, 0.5023, 0.3103], ["O", 0.0298, 0.3082, 0.8259], ["N", 0.6215, 0.7621, 0.4501], ["Si", 0.6274, 0.9167, 0.0855], ["Si", 0.505, 0.7362, 0.1065], ["N", 0.1602, 0.0114, 0.8026], ["N", 0.1255, 0.4847, 0.7055], ["N", 0.6325, 0.8947, 0.2352], ["Si", 0.5693, 0.5633, 0.731], ["Si", 0.4055, 0.2251, 0.1447], ["Si", 0.1215, 0.9108, 0.7018], ["Si", 0.1546, 0.5553, 0.5807], ["N", 0.4201, 0.6208, 0.4838], ["Si", 0.843, 0.2816, 0.5453], ["N", 0.5651, 0.2302, 0.6117], ["N", 0.614, 0.9959, 0.6364], ["N", 0.4155, 0.8139, 0.6096], ["O", 0.5264, 0.0014, 0.0491], ["N", 0.5908, 0.6668, 0.6333], ["O", 0.2299, 0.6388, 0.3305], ["O", 0.8962, 0.9483, 0.5156], ["N", 0.1127, 0.2256, 0.228], ["O", 0.0786, 0.4434, 0.2511], ["Si", 0.5926, 0.367, 0.5755], ["N", 0.5521, 0.6871, 0.2364], ["Si", 0.0459, 0.3368, 0.165], ["Si", 0.7088, 0.9173, 0.7071], ["Si", 0.2952, 0.7417, 0.6508], ["N", 0.8963, 0.5043, 0.7344], ["N", 0.2267, 0.8166, 0.7536], ["O", 0.7852, 0.7376, 0.2908], ["O", 0.3902, 0.5131, 0.2802], ["Al", 0.932, 0.6206, 0.4586], ["O", 0.4028, 0.9632, 0.8103], ["O", 0.7345, 0.6442, 0.8947], ["N", 0.9292, 0.2972, 0.4079], ["N", 0.1335, 0.2957, 0.4512], ["N", 0.7001, 0.2925, 0.3142], ["O", 0.9848, 0.5651, 0.1106], ["Si", 0.4977, 0.5578, 0.2047], ["N", 0.6938, 0.5005, 0.7506], ["N", 0.0789, 0.3714, 0.0299], ["N", 0.5255, 0.3626, 0.4434], ["Si", 0.6437, 0.1151, 0.5664], ["Si", 0.8748, 0.0611, 0.45], ["O", 0.5866, 0.458, 0.2249], ["N", 0.7793, 0.811, 0.6319], ["Al", 0.2023, 0.5628, 0.8201], ["N", 0.6103, 0.7892, 0.0228], ["O", 0.3122, 0.7006, 0.9412], ["N", 0.5775, 0.1222, 0.4315], ["N", 0.7947, 0.1482, 0.5418], ["Si", 0.6723, 0.1539, 0.3294], ["Si", 0.0229, 0.3779, 0.4917], ["Al", 0.3846, 0.9777, 0.0786], ["N", 0.1621, 0.7316, 0.1258], ["Si", 0.5036, 0.7278, 0.5337], ["N", 0.8004, 0.6033, 0.5368], ["Al", 0.4987, 0.9074, 0.7123], ["Si", 0.9812, 0.5382, 0.2468], ["Si", 0.145, 0.7267, 0.2727], ["N", 0.0035, 0.6723, 0.2969], ["N", 0.0131, 0.0777, 0.3875], ["N", 0.9632, 0.329, 0.6126], ["Si", 0.2771, 0.9257, 0.8331], ["Si", 0.9016, 0.9167, 0.8261], ["O", 0.9121, 0.3235, 0.1746], ["N", 0.7861, 0.0607, 0.3406], ["Si", 0.6874, 0.7726, 0.8977], ["N", 0.1187, 0.139, 0.0066], ["N", 0.0444, 0.5184, 0.4903], ["O", 0.2376, 0.2802, 0.8839], ["Si", 0.5721, 0.3524, 0.3092], ["N", 0.3137, 0.6026, 0.6959], ["Al", 0.8348, 0.3545, 0.2939], ["Si", 0.6457, 0.7709, 0.3075], ["N", 0.1389, 0.8455, 0.3543], ["N", 0.4085, 0.316, 0.0444], ["Si", 0.1232, 0.8127, 0.4964], ["Si", 0.7333, 0.9995, 0.2252], ["O", 0.5023, 0.6038, 0.8451], ["O", 0.4773, 0.2616, 0.2517], ["Si", 0.388, 0.5287, 0.5957], ["Si", 0.1722, 0.1229, 0.144], ["Si", 0.7881, 0.4993, 0.639], ["N", 0.1894, 0.6969, 0.5533], ["N", 0.3893, 0.8249, 0.1166], ["N", 0.0778, 0.6014, 0.933], ["O", 0.9817, 0.7564, 0.5143], ["N", 0.6204, 0.8464, 0.7951], ["N", 0.7745, 0.9593, 0.0933]]}, "structure_after_r2scan": {"lattice_angstrom": [[11.756, 0.059, 0.285], [0.059, 11.995, 0.139], [0.285, 0.139, 11.909]], "sites_fractional": [["N", 0.814, 0.8396, 0.9099], ["Si", 0.9926, 0.4917, 0.9822], ["N", 0.2806, 0.4683, 0.5065], ["Si", 0.7989, 0.5288, 0.8472], ["N", 0.8643, 0.4648, 0.951], ["O", 0.806, 0.995, 0.7546], ["N", 0.9412, 0.7778, 0.0942], ["O", 0.1246, 0.0057, 0.1914], ["Si", 0.9143, 0.8468, 0.5995], ["Si", 0.7094, 0.7086, 0.5611], ["N", 0.7422, 0.3785, 0.57], ["N", 0.5011, 0.458, 0.6533], ["N", 0.3443, 0.2136, 0.5035], ["N", 0.4582, 0.6034, 0.0764], ["Si", 0.8769, 0.8868, 0.0233], ["O", 0.9414, 0.8954, 0.2798], ["Si", 0.0571, 0.2126, 0.359], ["N", 0.3233, 0.1128, 0.14], ["Si", 0.273, 0.7944, 0.0451], ["Si", 0.4845, 0.223, 0.4953], ["Si", 0.3176, 0.3682, 0.9563], ["Si", 0.0602, 0.9596, 0.3077], ["Si", 0.4012, 0.5978, 0.9477], ["Si", 0.0034, 0.4002, 0.7261], ["Si", 0.2671, 0.3211, 0.4837], ["Si", 0.9074, 0.7729, 0.2363], ["N", 0.9758, 0.9624, 0.9386], ["Si", 0.3324, 0.5685, 0.3928], ["Si", 0.0484, 0.6839, 0.047], ["Si", 0.1107, 0.2699, 0.9282], ["O", 0.6419, 0.107, 0.2083], ["N", 0.1441, 0.9264, 0.5605], ["N", 0.2349, 0.924, 0.9792], ["N", 0.9845, 0.8696, 0.7191], ["Si", 0.1104, 0.0135, 0.9332], ["N", 0.3074, 0.4982, 0.9164], ["O", 0.8628, 0.4993, 0.3079], ["O", 0.0315, 0.3014, 0.8235], ["N", 0.6247, 0.7596, 0.4497], ["Si", 0.6298, 0.9144, 0.0866], ["Si", 0.5001, 0.7373, 0.1112], ["N", 0.1605, 0.0124, 0.7962], ["N", 0.1271, 0.4795, 0.7055], ["N", 0.6247, 0.8929, 0.2375], ["Si", 0.5665, 0.5608, 0.7333], ["Si", 0.4029, 0.23, 0.1499], ["Si", 0.1234, 0.9128, 0.698], ["Si", 0.1552, 0.552, 0.58], ["N", 0.4235, 0.6188, 0.4836], ["Si", 0.8455, 0.2792, 0.5448], ["N", 0.5651, 0.2289, 0.618], ["N", 0.6133, 0.9918, 0.6356], ["N", 0.4153, 0.8115, 0.6083], ["O", 0.5336, 0.0027, 0.0469], ["N", 0.5889, 0.6641, 0.6339], ["O", 0.2333, 0.6401, 0.3326], ["O", 0.8978, 0.948, 0.5124], ["N", 0.1177, 0.2282, 0.2215], ["O", 0.0792, 0.4454, 0.2445], ["Si", 0.5925, 0.3646, 0.5785], ["N", 0.5471, 0.6851, 0.2398], ["Si", 0.05, 0.3399, 0.1606], ["Si", 0.7069, 0.914, 0.7067], ["Si", 0.2938, 0.7398, 0.6527], ["N", 0.8954, 0.4957, 0.7317], ["N", 0.2232, 0.8167, 0.7538], ["O", 0.7826, 0.737, 0.2833], ["O", 0.3907, 0.5067, 0.286], ["Al", 0.9396, 0.6249, 0.4622], ["O", 0.4014, 0.9591, 0.8072], ["O", 0.7377, 0.6453, 0.8912], ["N", 0.9314, 0.2988, 0.4065], ["N", 0.1385, 0.2987, 0.4393], ["N", 0.6991, 0.2895, 0.3126], ["O", 0.9806, 0.5682, 0.1094], ["Si", 0.4983, 0.556, 0.206], ["N", 0.6924, 0.5004, 0.7543], ["N", 0.0829, 0.3756, 0.0233], ["N", 0.5244, 0.3605, 0.4484], ["Si", 0.643, 0.1139, 0.5693], ["Si", 0.8731, 0.0599, 0.4457], ["O", 0.5897, 0.4571, 0.2239], ["N", 0.7798, 0.8081, 0.6314], ["Al", 0.2009, 0.5592, 0.8172], ["N", 0.612, 0.7882, 0.0281], ["O", 0.3208, 0.7127, 0.9432], ["N", 0.5752, 0.1226, 0.4389], ["N", 0.7945, 0.1478, 0.5388], ["Si", 0.6705, 0.153, 0.3317], ["Si", 0.025, 0.3785, 0.4866], ["Al", 0.3904, 0.9813, 0.0798], ["N", 0.1634, 0.7277, 0.1248], ["Si", 0.5044, 0.7243, 0.5336], ["N", 0.8033, 0.6021, 0.5371], ["Al", 0.4976, 0.9002, 0.7095], ["Si", 0.9786, 0.5388, 0.2458], ["Si", 0.1469, 0.7246, 0.2715], ["N", 0.0022, 0.6704, 0.2978], ["N", 0.0137, 0.0789, 0.3819], ["N", 0.9661, 0.3243, 0.6101], ["Si", 0.2738, 0.9233, 0.8309], ["Si", 0.8985, 0.921, 0.8242], ["O", 0.9154, 0.3231, 0.1729], ["N", 0.7834, 0.0565, 0.3398], ["Si", 0.687, 0.7716, 0.8989], ["N", 0.1186, 0.1404, 0.002], ["N", 0.0477, 0.5178, 0.4899], ["O", 0.2445, 0.2873, 0.883], ["Si", 0.5698, 0.3516, 0.3104], ["N", 0.3145, 0.6021, 0.6988], ["Al", 0.834, 0.3544, 0.2925], ["Si", 0.6419, 0.7679, 0.306], ["N", 0.1415, 0.8433, 0.35], ["N", 0.3974, 0.3287, 0.0562], ["Si", 0.1301, 0.8114, 0.4942], ["Si", 0.726, 0.9974, 0.2286], ["O", 0.5018, 0.6015, 0.8495], ["O", 0.473, 0.2639, 0.2563], ["Si", 0.3889, 0.5274, 0.5979], ["Si", 0.1735, 0.1237, 0.1372], ["Si", 0.7883, 0.4958, 0.6389], ["N", 0.1916, 0.6944, 0.5555], ["N", 0.3856, 0.8306, 0.1191], ["N", 0.0789, 0.606, 0.9297], ["O", 0.9865, 0.7573, 0.5151], ["N", 0.6174, 0.8417, 0.7967], ["N", 0.7743, 0.9586, 0.0971]]}, "run_times": ["r²SCAN and HSE06 on the channel's crystal in our DFT code (8 atoms): 8 s on 16 vCPUs (Intel Xeon).", "melt, quench and vibrations of the glass with PET-MAD, 6 runs (127 atoms): 2,326 to 2,972 s each on 4 vCPUs (AMD EPYC).", "r²SCAN relaxation of the glass in our DFT code, 6 runs (127 atoms): 97 to 188 s each on 16 vCPUs (AMD EPYC, Intel Xeon).", "levels of the glass in our DFT code, once with HSE06 and twice with dielectric-dependent PBE0, 6 runs (127 atoms): 137 to 743 s each on 16 vCPUs (AMD EPYC, Intel Xeon).", "melt and quench of the insulator on the channel with PET-MAD, 10 runs (299 atoms): 619 to 1,753 s each on 16 vCPUs (AMD EPYC, Intel Xeon).", "r²SCAN relaxation of the stack in our DFT code, 10 runs (395 atoms): 147 to 484 s each on 16 vCPUs (Intel Xeon)."]}